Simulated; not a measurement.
{"formula": "La4Cu3MoO12", "space_group": "P2_1/m", "property": "magnetic ordering temperature, exchange couplings and magnons", "method": {"name": "r²SCAN linear response, with a classical Monte Carlo", "program": "The DFT code and UppASD 6.0.2"}, "notes": ["These values belong to the calculated collinear order, which may well not be the real one, and another order would have others.", "The spins are turned slightly, with all the electrons free to relax, and the energy is mapped on E = −Σ J e·e over pairs of unit vectors, so a positive J favours parallel spins.", "The response leaves out the U with which the crystal was relaxed.", "The model leaves out anisotropy, which can hold a collinear order against a small gain.", "The Curie–Weiss temperature is much rougher than an ordering temperature, and can have the wrong sign where couplings compete.", "A coupling's neighbours are the number of such pairs that an atom of its first site has, on average.", "An element's sites are numbered as they come in the structure.", "The remaining notes are on the crystal's structure and ground state.", "A non-collinear magnetic order, of which none was calculated, may be lower.", "In our tests on ten oxides and oxychlorides of divalent Cu, the gap in r²SCAN with a U missed measured ones by 0.4 eV on average, and was from 1.0 too narrow to 0.4 too wide.", "r²SCAN+U can choose the wrong magnetic order, or give one to a crystal that really has none."], "caution": "Some of these results are doubtful; see the notes after them.", "values": {"neel_temperature_K": null, "mean_field_temperature_K": null, "curie_weiss_temperature_K": -228, "model_keeps_the_order": false, "magnon_bandwidth_meV": null, "mean_spins_with_what_they_induce_μB": {"Cu1": 0.75, "Cu2": 0.87, "Cu3": 0.87}, "chief_couplings": [{"pair": "Cu1–Cu2", "distance_Å": 3.4, "neighbours": 1, "spins": "opposed", "J_meV": -34.4}, {"pair": "Cu2–Cu3", "distance_Å": 3.42, "neighbours": 1, "spins": "parallel", "J_meV": -20.3}, {"pair": "Cu2–Cu3", "distance_Å": 4.51, "neighbours": 1, "spins": "parallel", "J_meV": -0.3}, {"pair": "Cu1–Cu3", "distance_Å": 3.45, "neighbours": 1, "spins": "opposed", "J_meV": -35.6}, {"pair": "Cu2–Cu2", "distance_Å": 6.22, "neighbours": 2, "spins": "opposed", "J_meV": -0.7}, {"pair": "Cu1–Cu1", "distance_Å": 6.88, "neighbours": 2, "spins": "parallel", "J_meV": 0.31}]}, "structure": {"cell": {"a": 6.884, "b": 10.948, "c": 7.93, "beta": 90.06}, "sites": [["La", "4f", 0.2385, 0.0006, 0.1303], ["La", "4f", 0.2501, 0.0008, 0.6201], ["Cu", "2e", 0.4588, 0.25, 0.3697], ["Cu", "2e", 0.8882, 0.25, 0.1587], ["Cu", "2e", 0.8913, 0.25, 0.5902], ["Mo", "2e", 0.419, 0.25, 0.8769], ["O", "2e", 0.2869, 0.25, 0.0756], ["O", "2e", 0.2877, 0.25, 0.6785], ["O", "2e", 0.6841, 0.25, 0.8749], ["O", "2e", 0.7454, 0.25, 0.3752], ["O", "4f", 0.0834, 0.5843, 0.8732], ["O", "4f", 0.0828, 0.585, 0.377], ["O", "4f", 0.4141, 0.0846, 0.3737], ["O", "4f", 0.4188, 0.0761, 0.8771]], "relaxed_in": "r²SCAN+U (U = 3 eV on Cu and 2.7 eV on Mo)", "starting_structure": "a calculated one from the Materials Project"}, "ground_state": {"method": "r²SCAN+U", "program": "dft", "energy_above_hull_meV_per_atom": 16, "magnetic_order": "antiferromagnetic", "kind_of_order_is_decided_in_this_method": false}, "notes_on_the_results": {"notes": ["In this calculation it is an insulator. The moment on O4 (0.16 μB) counts as induced, and not as a spin. Induced moments are by Hirshfeld's partitioning.", "All of one atom's couplings add up to: Cu1 +71.3, Cu2 +15.6, Cu3 +15.2 meV. In such a sum each counts as positive where it favours this order. The model fades them out between 7 and 14 Å, and each sum is of the faded ones, though the chief couplings are given whole. In the model, parallel spins lie 47 meV per spin above this order, with the structure held.", "Cooled in UppASD, the model ends in a spiral or canted state, 0.43 meV per spin below this order. That gain is 2.5% of the cooled state's energy. In that state the Cu1–Cu2 pairs at 3.40 Å that are opposed in this order have a mean cosine of −0.86, and the Cu2–Cu3 pairs at 3.42 Å that are parallel in this order have a mean cosine of +0.49.", "In a classical Monte Carlo (UppASD) the cooled state orders at 7.0 K, against 160 K in mean field. Since that state isn't the collinear order that was calculated, neither of its temperatures is given as a value. Couplings from small turns may not hold so far from the calculated order, so they suggest only that turning some spins would lower it. Many other orders have almost the same energy, and the order in which the simulated sample began may only be frozen in, so the Monte Carlo's figure is an upper bound.", "The response is on a k-mesh of 60 points, with a smearing of 0.05 eV.", "With the same couplings, quantum spins that all had one S would have mean-field and Curie–Weiss temperatures (S + 1)/S times as large as these classical ones. But the model's moments differ in size, and if the real spins do too, no such factor holds.", "On Cu, r²SCAN's magnons are probably too high, as Sr₂CuO₂Cl₂'s are by nearly half.", "The remaining notes are on the crystal's structure and ground state.", "The magnetic order is undecided, since the lowest states are too close to rank with confidence."]}, "run_times": {"this_property": ["r²SCAN single point (40 atoms, 24 k-points, spin-polarised, light settings): 57 s on 16 vCPUs (AMD EPYC).", "r²SCAN single point with exchange couplings (40 atoms, 60 k-points, spin-polarised): 17 min on 16 vCPUs (Intel Xeon).", "UppASD, classical Heisenberg Monte Carlo temperature scan with the model's ground state (6 spins and 356 couplings per cell, supercells of some thousands of spins): 2.2 min on 2 vCPUs (AMD EPYC).", "Together these used 4.8 vCPU-hours."]}}